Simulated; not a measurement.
{"formula": "YTaN2", "space_group": "Pnma", "property": "relaxed structure and formation energy", "method": {"name": "r²SCAN", "program": "dft", "known_error": "On compounds other than oxides and halides in our tests, it missed measured formation enthalpies by 0.06 eV per atom and volumes by 1.6% on average. Its competing phases and elements may have used any of our builds. Put on one zero, their energies agreed within 0.13 meV per atom in nine of ten, but about one magnetic run in fifty ended in another state."}, "notes": ["A learned potential took the relaxation's first steps, and DFT finished it. No distortion of lower symmetry was looked for, except any that an order of spins or orbitals brings, so the crystal may be unstable against one.", "The values with spin–orbit coupling rest on a further run, with no atom moved. All the others leave it out.", "The hull is built from a list of measured and predicted phases of these elements, in the same method. Most of those were relaxed by a learned potential and then loosely by DFT, which in a few left the potential's cell as it was.", "In our tests the cohesive energies of 22 transition metals missed by 0.4 eV per atom on average, and a compound carries its elements' errors in proportion.", "The states at the Fermi level are averaged over about 0.1 eV.", "A label such as N1 counts that element's sites, in the structure's order.", "The formation energy is relative to hcp Y (ferromagnetic in r²SCAN, unlike the real metal; the moments lower that metal by about 40 meV per Y atom), bcc Ta and N₂ molecules."], "caution": "Some of these results are doubtful; see the notes after them.", "structure": {"cell": {"a": 5.65, "b": 3.228, "c": 11.004}, "sites": [["Y", "4c", 0.0891, 0.25, 0.1361], ["Ta", "4c", 0.4196, 0.25, 0.8854], ["N", "4c", 0.1625, 0.25, 0.758], ["N", "4c", 0.2407, 0.25, 0.4971]], "relaxed_in": "r²SCAN", "before_relaxation": {"source": "a calculated one from the Alexandria database", "space_group": "Pnma", "cell": {"a": 5.682, "b": 3.257, "c": 11.006}, "sites": [["Y", "4c", 0.0894, 0.25, 0.1363], ["Ta", "4c", 0.4169, 0.25, 0.887], ["N", "4c", 0.1602, 0.25, 0.7565], ["N", "4c", 0.2412, 0.25, 0.4949]]}}, "values": {"formation_energy_eV_per_atom": -1.633, "energy_above_hull_meV_per_atom": 26, "cohesive_energy_eV_per_atom": 7.05, "band_gap_eV": 0.0, "states_at_fermi_level_per_eV_per_atom": 0.1, "unenhanced_sommerfeld_coefficient_mJ_per_K2_per_mol_of_atoms": 0.24, "density_g_per_cm3": 9.86, "volume_Å3_per_atom": 12.54, "magnetic_order": "none", "formation_energy_with_spin_orbit_eV_per_atom": -1.63, "band_gap_with_spin_orbit_eV": 0.0, "states_at_fermi_level_with_spin_orbit_per_eV_per_atom": 0.1, "dimensions_of_bonding": 3, "is_polar": false, "nearest_neighbours_Å": {"Ta–N": 2.02, "Y–N": 2.42}, "neighbours": {"Y": "7 N (2 at 2.42, 3 at 2.45 and 2 at 2.52 Å), 7 Ta at 3.18 to 3.33 Å and 4 Y (2 at 3.23 and 2 at 3.55 Å)", "Ta": "5 N at 2.02 to 2.23 Å, 4 Ta (2 at 3.13 and 2 at 3.23 Å) and 7 Y at 3.18 to 3.33 Å", "N1": "2 Ta at 2.02 and 2.09 Å (175° apart) and 4 Y (2 at 2.45 and 2 at 2.52 Å)", "N2": "3 Ta (2 at 2.22 and 1 at 2.23 Å) and 3 Y (2 at 2.42 and 1 at 2.45 Å)"}, "lowest_mixture_of_other_formulas": [{"formula": "TaN", "space_group": "P-62m", "share_of_atoms": 0.5, "formation_energy_eV_per_atom": -1.359, "structure_is_from": "the Materials Project"}, {"formula": "YN", "space_group": "Fm-3m", "share_of_atoms": 0.5, "formation_energy_eV_per_atom": -1.959, "structure_is_from": "the Materials Project"}], "energy_above_that_mixture_meV_per_atom": 26}, "notes_on_the_results": {"notes": ["Through its 7 N, Y shares faces with 2 Y, edges with 4 Y and 7 Ta, and corners with 4 Y and 3 Ta. Through its 5 N, Ta shares edges with 7 Y and 2 Ta, and corners with 3 Y and 4 Ta (Ta–N–Ta 93 to 175°).", "Another structure of this formula, one built by analogy with a form of ScTaN₂, in space group P6_3/mmc, lies 2 meV per atom below the crystal, which counts as a tie, and its volume is about 4% smaller.", "No lower state came from starting with parallel spins.", "It has no gap, as the valence and conduction bands overlap, by at least 0.38 eV.", "With spin–orbit coupling it has no gap, as the valence and conduction bands overlap by at least 0.32 eV. Without it there is none, as they overlap by at least 0.38 eV. The two overlaps come from different k-points, so a change in them needn't all be the coupling's.", "Its bands, in r²SCAN, touch or overlap only slightly, and that functional can close a real gap."]}, "run_times": {"relaxation_and_ground_state": ["The learned potential PET-MAD, first guess at the structure, which DFT may not use (16 atoms): 17 s on 4 vCPUs (AMD EPYC).", "r²SCAN single point, 5 runs (16 atoms): from 9 s (180 k-points, light settings) to 29 s (180 k-points, spin-polarised, light settings) on 4 vCPUs, summing to 82 s.", "r²SCAN relaxation (16 atoms, 210 k-points, 9 steps): 38 s on 4 vCPUs (Intel Xeon 6975P-C).", "r²SCAN single point with band energies, 3 runs (16 atoms, 216 k-points): from 16 s (bands at 47 k-points) to 36 s (bands at 219 k-points) on 4 vCPUs (Intel Xeon), summing to 71 s.", "r²SCAN single point with band energies (16 atoms, 216 k-points, bands at 657 k-points): 4 s on one H100 GPU.", "r²SCAN single point with density of states (16 atoms, 135 k-points, 1,080-point k-mesh for the density of states): 14 s on 4 vCPUs (AMD EPYC 9R45).", "r²SCAN+SOC single point with density of states (16 atoms, 135 k-points, 1,080-point k-mesh for the density of states): 4 s on one H100 GPU.", "r²SCAN+SOC single point with band energies (16 atoms, 135 k-points, bands at 15 k-points): 19 s on 16 vCPUs (AMD EPYC).", "Together these used 20 vCPU-minutes and 7 s of an H100."]}}